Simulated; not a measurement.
{"formula": "TaCuZnGa", "space_group": "Pmmm", "property": "relaxed structure and formation energy", "method": {"name": "r²SCAN", "program": "dft", "known_error": "On alloys and other crystals with few anions or none in our tests, it missed measured formation enthalpies by 0.05 eV per atom and volumes by 1.5% on average. Its competing phases and elements may have used any of our builds. Put on one zero, their energies agreed within 0.13 meV per atom in nine of ten, but about one magnetic run in fifty ended in another state."}, "notes": ["A learned potential took the relaxation's first steps, and DFT finished it. No distortion of lower symmetry was looked for, except any that an order of spins or orbitals brings, so the crystal may be unstable against one.", "The values with spin–orbit coupling rest on a further run, with no atom moved. All the others leave it out.", "The hull is built from a list of measured and predicted phases of these elements, in the same method. Most of those were relaxed by a learned potential and then loosely by DFT, which in a few left the potential's cell as it was.", "In our tests the cohesive energies of 22 transition metals missed by 0.4 eV per atom on average, and a compound carries its elements' errors in proportion.", "The states at the Fermi level are averaged over about 0.1 eV.", "The formation energy is relative to bcc Ta, fcc Cu, hcp Zn and α-Ga.", "Our list of phases has no other structure of this formula, so none was compared."], "structure": {"cell": {"a": 3.794, "b": 3.824, "c": 3.968}, "sites": [["Ta", "1a", 0, 0, 0], ["Cu", "1g", 0, 0.5, 0.5], ["Zn", "1d", 0.5, 0, 0.5], ["Ga", "1f", 0.5, 0.5, 0]], "relaxed_in": "r²SCAN", "before_relaxation": {"source": "a calculated one from the Alexandria database", "space_group": "Pmmm", "cell": {"a": 3.832, "b": 3.873, "c": 4.005}, "sites": [["Ta", "1a", 0, 0, 0], ["Cu", "1g", 0, 0.5, 0.5], ["Zn", "1d", 0.5, 0, 0.5], ["Ga", "1f", 0.5, 0.5, 0]]}}, "values": {"formation_energy_eV_per_atom": -0.147, "energy_above_hull_meV_per_atom": 84, "cohesive_energy_eV_per_atom": 4.19, "band_gap_eV": 0.0, "states_at_fermi_level_per_eV_per_atom": 0.31, "unenhanced_sommerfeld_coefficient_mJ_per_K2_per_mol_of_atoms": 0.73, "density_g_per_cm3": 10.95, "volume_Å3_per_atom": 14.39, "magnetic_order": "none", "formation_energy_with_spin_orbit_eV_per_atom": -0.143, "band_gap_with_spin_orbit_eV": 0.0, "states_at_fermi_level_with_spin_orbit_per_eV_per_atom": 0.31, "dimensions_of_bonding": 3, "is_polar": false, "nearest_neighbours_Å": {"Cu–Zn": 2.69, "Ta–Ga": 2.69}, "neighbours": {"Ta": "4 Ga at 2.69 Å, 4 Zn at 2.74 Å and 4 Cu at 2.76 Å [cuboctahedron]", "Cu": "4 Zn at 2.69 Å, 4 Ga at 2.74 Å and 4 Ta at 2.76 Å [cuboctahedron]", "Zn": "4 Cu at 2.69 Å, 4 Ta at 2.74 Å and 4 Ga at 2.76 Å [cuboctahedron]", "Ga": "4 Ta at 2.69 Å, 4 Cu at 2.74 Å and 4 Zn at 2.76 Å [cuboctahedron]"}, "shortest_distances_of_other_pairs_Å": {"Ta–Ta": 3.79, "Cu–Cu": 3.79, "Zn–Zn": 3.79, "Ga–Ga": 3.79}, "lowest_mixture_of_other_formulas": [{"formula": "Cu5Zn8", "space_group": "I-43m", "share_of_atoms": 0.406, "formation_energy_eV_per_atom": -0.126, "structure_is_from": "the Materials Project"}, {"formula": "Ta2CuGa3", "space_group": "P6_3/mmc", "share_of_atoms": 0.234, "formation_energy_eV_per_atom": -0.283, "structure_is_from": "Alexandria"}, {"formula": "Ta3Ga2", "space_group": "P4/mbm", "share_of_atoms": 0.195, "formation_energy_eV_per_atom": -0.364, "structure_is_from": "the Materials Project"}, {"formula": "TaCuGa", "space_group": "Cmcm", "share_of_atoms": 0.164, "formation_energy_eV_per_atom": -0.255, "structure_is_from": "our own calculations"}], "energy_above_that_mixture_meV_per_atom": 84}, "notes_on_the_results": {"notes": ["No lower state came from starting with parallel spins."]}, "run_times": {"relaxation_and_ground_state": ["The learned potential PET-MAD, first guess at the structure, which DFT may not use (4 atoms): 8 s on 4 vCPUs (AMD EPYC).", "r²SCAN single point, 4 runs (4 atoms): from 9 s (150 k-points, spin-polarised) to 17 s (588 k-points, spin-polarised, light settings) on 4 vCPUs (Intel Xeon), summing to 53 s.", "r²SCAN relaxation (4 atoms, 640 k-points, 5 steps): 19 s on 4 vCPUs (Intel Xeon).", "r²SCAN relaxation (4 atoms, 3,718 k-points, 4 steps): 14 s on 16 vCPUs (Intel Xeon).", "r²SCAN single point with band energies (4 atoms, 700 k-points, bands at 559 k-points): 22 s on 4 vCPUs (Intel Xeon).", "r²SCAN single point with density of states (4 atoms, 2,662 k-points): 34 s on 4 vCPUs (Intel Xeon).", "r²SCAN+SOC single point with density of states (4 atoms, 2,662 k-points): 44 s on 16 vCPUs (Intel Xeon).", "Together these used 25 vCPU-minutes."]}}